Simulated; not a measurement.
{"series": "Substitutes for In, and its vacancy, at the Lomer edge dislocation (In core) in InP", "what_changes": "the defect", "about": "These values are gathered from the members' own records, and the series may have further members that aren't given here. A pair of members is compared in the methods that have both. The methods disagree on it if two put it in opposite orders, each by more than any stated margin, and it's otherwise too close to tell if one is within that margin. Signs are counted likewise. A percentage is null where the mean size is within the margin. Agreement between methods doesn't show that they're right.", "quantities": [{"quantity": "the binding energy at the best place found, with the Fermi level at mid-gap unless a note says otherwise, in eV (positive for attraction)", "methods_and_checks": ["Plane-wave PAW DFT, on periodic arrays of dislocations 1 to 4 nm apart. r²SCAN relaxed the structures, and the other methods are single points. This kind of calculation missed its small check against measurements. In Si, r²SCAN binds neutral O 44% and neutral B 90% more strongly than measured, and neutral Au 53% more weakly, though measurements average over sites. A weaker check of sites, mostly against images of nitride alloys, passed with 9 of 10: in eight cases in GaN, AlN and diamond (four from one experiment) r²SCAN puts the solute on the observed side of the core, as its size alone would, and in GaN it picks the dislocation that gathers more Al, but not the one that gathers more Mg. Binding energies in other hosts, and the charge levels, are unchecked."], "members": [{"member": "vacancy", "note": "Its charge is +1 at the core and +1 in the perfect crystal. Its record lists doubts.", "r²SCAN": 2.34, "HSE06": 2.38, "dielectric-dependent r²SCAN hybrid": 2.38}, {"member": "Be", "note": "Its charge is +1 at the core and −1 in the perfect crystal. Its record lists doubts."}, {"member": "B", "note": "Its charge is +1 at the core and 0 in the perfect crystal. Its record lists doubts.", "r²SCAN": 1.43, "HSE06": 1.58, "dielectric-dependent r²SCAN hybrid": 1.5}, {"member": "C", "note": "Its charge is +1 at the core and +1 in the perfect crystal. The guest has left its site and is bonded to In, as when it changes places with a neighbour, both at the core and in the perfect crystal. Its record lists doubts.", "r²SCAN": 2.44, "HSE06": 2.57, "dielectric-dependent r²SCAN hybrid": 2.55}, {"member": "Mg", "note": "Its charge is +1 at the core and −1 in the perfect crystal. Its record lists doubts.", "r²SCAN": 0.06}, {"member": "Al", "note": "Its record lists doubts.", "r²SCAN": 0.41, "HSE06": 0.43, "dielectric-dependent r²SCAN hybrid": 0.42}, {"member": "Si", "note": "Its charge is +1 at the core and +1 in the perfect crystal. Its record lists doubts.", "r²SCAN": 1.44, "HSE06": 1.5, "dielectric-dependent r²SCAN hybrid": 1.49}, {"member": "P", "note": "Its charge is +2 at the core and +2 in the perfect crystal. Its record lists doubts.", "r²SCAN": 2.46, "HSE06": 2.57, "dielectric-dependent r²SCAN hybrid": 2.56}, {"member": "Ti", "note": "Its charge is +1 at the core and 0 in the perfect crystal. Its record lists doubts.", "r²SCAN": 1.12, "dielectric-dependent r²SCAN hybrid": 1.0}, {"member": "Cr", "note": "Its charge is +1 at the core and 0 in the perfect crystal. Its record lists doubts."}, {"member": "Mn", "note": "Its charge is +1 at the core and −1 in the perfect crystal. The main value in HSE06 and the dielectric-dependent r²SCAN hybrid is for another structure at the core, which was relaxed with 5 μB, while r²SCAN's has 3. Its record lists other doubts.", "dielectric-dependent r²SCAN hybrid": 0.04}, {"member": "Fe", "note": "Its charge is 0 at the core and −1 in the perfect crystal. Its record lists doubts.", "r²SCAN": 0.64, "HSE06": 0.37, "dielectric-dependent r²SCAN hybrid": 0.52}, {"member": "Ni", "note": "Its charge is +1 at the core and −1 in the perfect crystal. Its record lists doubts."}, {"member": "Cu", "note": "Its charge is +1 at the core and −2 in the perfect crystal. Its record lists doubts.", "r²SCAN": 0.88, "HSE06": 1.19, "dielectric-dependent r²SCAN hybrid": 1.0}, {"member": "Ga", "note": "Its record lists doubts.", "HSE06": 0.44, "dielectric-dependent r²SCAN hybrid": 0.46}, {"member": "Ge", "note": "Its charge is +1 at the core and +1 in the perfect crystal. Its record lists doubts.", "r²SCAN": 1.25, "HSE06": 1.29, "dielectric-dependent r²SCAN hybrid": 1.3}, {"member": "As", "note": "Its charge is +2 at the core and +1 in the perfect crystal. Its record lists doubts.", "r²SCAN": 2.27, "HSE06": 2.49, "dielectric-dependent r²SCAN hybrid": 2.4}, {"member": "Cd", "note": "Its charge is +1 at the core and −1 in the perfect crystal. Its record lists doubts.", "HSE06": 0.4}, {"member": "Sn", "note": "Its charge is +1 at the core and +1 in the perfect crystal. Its record lists doubts.", "r²SCAN": 0.97, "HSE06": 1.01, "dielectric-dependent r²SCAN hybrid": 1.01}, {"member": "Au", "note": "Its charge is +1 at the core and −1 in the perfect crystal. Its record lists doubts.", "r²SCAN": 1.14, "HSE06": 1.39, "dielectric-dependent r²SCAN hybrid": 1.25}]}]}